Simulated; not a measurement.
{"formula": "CaLu2O4", "space_group": "Fd-3m", "property": "Seebeck coefficient against doping and temperature", "of": {"carriers": "electrons"}, "method": {"name": "Boltzmann equation at a constant relaxation time, on HSE06's bands with spin–orbit coupling, as our own script fitted them to its levels and r²SCAN's", "program": "The DFT code and BoltzTraP2 26.3.1", "known_error": "In our only tests with gaps over 1 eV in r²SCAN, on three oxides and TiCoSb, whose gaps reach 2.2 eV, it fell short of all 14 measured coefficients, typically by a third."}, "notes": ["BoltzTraP2 interpolated the bands from 105 k-points that symmetry leaves distinct, and misses further points near the edges by about 2 meV.", "Each mass is that of one parabolic band with as many electrons and the same conductivity or Seebeck coefficient.", "While one sign of carrier conducts, the coefficient depends on how the relaxation time changes with energy, and not on its length. The second set of values has scattering in proportion to the density of states, which in doped crystals missed measurements by more, nearly always falling short, and sometimes had the wrong sign.", "Doping only moves the Fermi level in the static crystal's bands, which is crude at 10²¹ per cm³. Phonon drag and polarons are left out, and whether the crystal can be so doped or so heated isn't calculated.", "The remaining notes are on the crystal's structure and ground state.", "The gap in r²SCAN is typically 20 to 30% too narrow, by our tests."], "caution": "Some of these results are doubtful; see the notes after them.", "values": {"net_doping_per_cm3": [1e+18, 1e+19, 1e+20, 1e+21], "seebeck_coefficient_microvolt_per_K": {"300 K": [-378, -190, -57, null], "600 K": [-469, -274, -107, null], "900 K": [-523, -327, -148, null]}, "seebeck_coefficient_with_scattering_by_density_of_states_microvolt_per_K": {"300 K": [-329, -148, -34, null], "600 K": [-419, -226, -70, null], "900 K": [-470, -275, -100, null]}, "conductivity_over_relaxation_time_1e18_per_ohm_m_s": {"300 K": [0.068, 0.67, 6.3, null], "600 K": [0.065, 0.65, 6.2, null], "900 K": [0.063, 0.62, 6.0, null]}, "fermi_level_above_the_conduction_band_bottom_eV": {"300 K": [-0.05, 0.02, 0.18, null], "600 K": [-0.15, -0.02, 0.17, null], "900 K": [-0.28, -0.09, 0.15, null]}, "conductivity_mass_in_electron_masses": {"300 K": [0.42, 0.42, 0.45, null], "600 K": [0.43, 0.43, 0.46, null], "900 K": [0.45, 0.45, 0.47, null]}, "seebeck_mass_in_electron_masses": {"300 K": [0.41, 0.41, 0.42, null], "600 K": [0.41, 0.41, 0.42, null], "900 K": [0.42, 0.42, 0.43, null]}, "highest_power_factor_over_relaxation_time_1e10_W_per_m_K2_s": {"300 K": 2.6, "600 K": 7.2, "900 K": 15}, "doping_at_that_power_factor_per_cm3": {"300 K": 2e+19, "600 K": 6e+19, "900 K": 6e+20}, "seebeck_coefficient_at_that_power_factor_microvolt_per_K": {"300 K": -128, "600 K": -135, "900 K": -72}, "with_a_coefficient_of_at_least_100_microvolt_per_K": {"highest_power_factor_over_relaxation_time_1e10_W_per_m_K2_s": {"900 K": 13}, "doping_at_that_power_factor_per_cm3": {"900 K": 1e+20}, "seebeck_coefficient_at_that_power_factor_microvolt_per_K": {"900 K": -131}}, "gap_of_these_bands_eV": 5.41}, "structure": {"origin_choice": 2, "cell": {"a": 9.426}, "sites": [["Ca", "8a", 0.125, 0.125, 0.125], ["Lu", "16d", 0.5, 0.5, 0.5], ["O", "32e", 0.2638, 0.2638, 0.2638]], "relaxed_in": "r²SCAN", "starting_structure": "a calculated one from the Open Quantum Materials Database"}, "ground_state": {"method": "r²SCAN", "program": "dft", "energy_above_hull_meV_per_atom": 36, "magnetic_order": "none"}, "notes_on_the_results": {"notes": ["The bands are r²SCAN's, corrected by a fit to HSE06's own levels at 45 k-points. Near the edges the fit misses a point that is left out of it by about 17 meV, on average.", "The bands have a gap of 5.41 eV, against a gap of 3.95 eV in r²SCAN with spin–orbit coupling.", "Within 0.3 eV of their bottom, the conduction bands have minima at Γ (one valley). Near the valence band's top the fit misses one of HSE06's own levels by 78 meV.", "A null Seebeck coefficient at one doping is where the Fermi level would lie over 0.5 eV beyond the gap, which wasn't calculated.", "The highest power factor is sought among the dopings of 10¹⁷ to 10²¹ per cm³ that give the coefficient the carriers' own sign, and leave the Fermi level within 0.5 eV of the gap. At 900 K it is still rising at one of those limits. At 900 K its coefficient is under 100 μV/K in size, so the carriers' own conduction of heat would leave a poor thermoelectric."]}, "run_times": {"this_property": ["r²SCAN+SOC single point with band energies, 5 runs (14 atoms, 4×4×4 k-mesh): from 6 s (bands at 10 k-points) to 15 s (bands at 53 k-points) on 16 vCPUs, summing to 60 s.", "r²SCAN+SOC single point with band energies (14 atoms, 4×4×4 k-mesh, bands at 3 k-points): 32 s on 4 vCPUs (Intel Xeon).", "Gaussian-process model of a hybrid's correction to the bands, 4 runs: 1 to 3 s each on 4 vCPUs (AMD EPYC), summing to 8 s.", "HSE06+SOC single point with band energies, 3 runs (14 atoms, 16 k-points, light settings): from 62 s to 1.8 min (both of those: bands at 12 k-points) on 16 vCPUs, summing to 4.4 min.", "BoltzTraP2, band interpolation and Boltzmann transport (14 atoms, 13 bands, 105 irreducible k-points): 9 s on 4 vCPUs (AMD EPYC).", "BoltzTraP2, band interpolation and search for valleys (14 atoms, 13 bands, 105 irreducible k-points): 4 s on 4 vCPUs (AMD EPYC).", "Together these used 90 vCPU-minutes."]}}